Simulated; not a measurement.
{"series": "The ions of TiF₃₋ₙ(NH2)ₙ, in the gas", "what_changes": "the number of F ligands that NH2 replaces, n", "about": "These values are gathered from the members' own records, and the series may have further members that aren't given here. A pair of members is compared in the methods that have both. The methods disagree on it if two put it in opposite orders, each by more than any stated margin, and it's otherwise too close to tell if one is within that margin. Signs are counted likewise. A percentage is null where the mean size is within the margin. Agreement between methods doesn't show that they're right.", "quantities": [{"quantity": "the vertical ionisation energy, in eV", "methods_and_checks": ["Single points in PySCF, in a triple-zeta basis with diffuse functions (quadruple zeta for CCSD(T)), on ωB97X-D3(BJ) structures, with a shared spin–orbit shift and, unless the value is vertical, zero-point energy. A member may never have been made. The check that follows covers only the members that are marked as within it. On 24 measured vertical ionisation energies of transition metals' compounds (d⁰ and d¹⁰ halides and oxides, metallocenes and two carbonyls), ωB97M-V is off by a mean of 0.22 eV (2.3%), which passes the limit of 5% that was set beforehand, as do its trends."], "members": [{"member": "TiF3", "note": "It's within the check. CCSD(T) is unsure, since its triples move it by 0.66 eV for this value.", "ωB97M-V": 9.87, "PBE0-D3(BJ)": 9.79, "r²SCAN-D4": 9.41, "B2GP-PLYP-D3(BJ)": 9.7, "CCSD(T)": 9.76}, {"member": "TiF2(NH2)", "note": "CCSD(T) is unsure, since its triples move it by 0.61 eV for this value.", "ωB97M-V": 8.49, "PBE0-D3(BJ)": 8.41, "r²SCAN-D4": 8.09, "B2GP-PLYP-D3(BJ)": 8.23, "CCSD(T)": 8.28}, {"member": "Ti(NH2)3", "ωB97M-V": 6.68, "PBE0-D3(BJ)": 6.55, "r²SCAN-D4": 6.3, "B2GP-PLYP-D3(BJ)": 6.35, "CCSD(T)": 6.48}], "agreement": {"margin": 0.05, "all methods": {"on_each_member's_sign": {"agree": 3, "disagree": 0}, "on_each_pair's_order": {"agree": 3, "disagree": 0}}, "PBE0-D3(BJ) against ωB97M-V": {"on_each_member's_sign": {"agree": 3, "disagree": 0}, "on_each_pair's_order": {"agree": 3, "disagree": 0}, "mean_difference": -0.0967, "mean_absolute_difference_as_percent_of_the_mean_size": 1.2, "mean_absolute_difference_in_changes_between_members_as_percent_of_their_mean_size": 1.6}, "r²SCAN-D4 against ωB97M-V": {"on_each_member's_sign": {"agree": 3, "disagree": 0}, "on_each_pair's_order": {"agree": 3, "disagree": 0}, "mean_difference": -0.413, "mean_absolute_difference_as_percent_of_the_mean_size": 5.0, "mean_absolute_difference_in_changes_between_members_as_percent_of_their_mean_size": 2.5}, "B2GP-PLYP-D3(BJ) against ωB97M-V": {"on_each_member's_sign": {"agree": 3, "disagree": 0}, "on_each_pair's_order": {"agree": 3, "disagree": 0}, "mean_difference": -0.253, "mean_absolute_difference_as_percent_of_the_mean_size": 3.0, "mean_absolute_difference_in_changes_between_members_as_percent_of_their_mean_size": 5.0}, "CCSD(T) against ωB97M-V": {"on_each_member's_sign": {"agree": 3, "disagree": 0}, "on_each_pair's_order": {"agree": 3, "disagree": 0}, "mean_difference": -0.173, "mean_absolute_difference_as_percent_of_the_mean_size": 2.1, "mean_absolute_difference_in_changes_between_members_as_percent_of_their_mean_size": 3.1}}}, {"quantity": "the adiabatic ionisation energy, in eV", "methods_and_checks": ["Single points in PySCF, in a triple-zeta basis with diffuse functions (quadruple zeta for CCSD(T)), on ωB97X-D3(BJ) structures, with a shared spin–orbit shift and, unless the value is vertical, zero-point energy. A member may never have been made. Each ion has the lowest form that any start reached. Other isomers weren't searched for, and may lie lower. The check that follows covers only the members that are marked as within it. On 23 measured adiabatic ionisation energies of transition metals' compounds (small oxides, carbonyls, Cp compounds and three monofluorides), ωB97M-V is off by a mean of 0.22 eV (2.9%), which passes the limit of 5% that was set beforehand, as do its trends."], "members": [{"member": "TiF3", "ωB97M-V": 9.47, "PBE0-D3(BJ)": 9.37, "r²SCAN-D4": 9.05, "B2GP-PLYP-D3(BJ)": 9.36, "CCSD(T)": 9.4}, {"member": "TiF2(NH2)", "ωB97M-V": 8.22, "PBE0-D3(BJ)": 8.12, "r²SCAN-D4": 7.88, "B2GP-PLYP-D3(BJ)": 8.05, "CCSD(T)": 8.11}, {"member": "Ti(NH2)3", "ωB97M-V": 6.49, "PBE0-D3(BJ)": 6.37, "r²SCAN-D4": 6.19, "B2GP-PLYP-D3(BJ)": 6.26, "CCSD(T)": 6.39}], "agreement": {"margin": 0.05, "all methods": {"on_each_member's_sign": {"agree": 3, "disagree": 0}, "on_each_pair's_order": {"agree": 3, "disagree": 0}}, "PBE0-D3(BJ) against ωB97M-V": {"on_each_member's_sign": {"agree": 3, "disagree": 0}, "on_each_pair's_order": {"agree": 3, "disagree": 0}, "mean_difference": -0.107, "mean_absolute_difference_as_percent_of_the_mean_size": 1.3, "mean_absolute_difference_in_changes_between_members_as_percent_of_their_mean_size": 0.7}, "r²SCAN-D4 against ωB97M-V": {"on_each_member's_sign": {"agree": 3, "disagree": 0}, "on_each_pair's_order": {"agree": 3, "disagree": 0}, "mean_difference": -0.353, "mean_absolute_difference_as_percent_of_the_mean_size": 4.4, "mean_absolute_difference_in_changes_between_members_as_percent_of_their_mean_size": 4.0}, "B2GP-PLYP-D3(BJ) against ωB97M-V": {"on_each_member's_sign": {"agree": 3, "disagree": 0}, "on_each_pair's_order": {"agree": 3, "disagree": 0}, "mean_difference": -0.17, "mean_absolute_difference_as_percent_of_the_mean_size": 2.1, "mean_absolute_difference_in_changes_between_members_as_percent_of_their_mean_size": 4.0}, "CCSD(T) against ωB97M-V": {"on_each_member's_sign": {"agree": 3, "disagree": 0}, "on_each_pair's_order": {"agree": 3, "disagree": 0}, "mean_difference": -0.0933, "mean_absolute_difference_as_percent_of_the_mean_size": 1.2, "mean_absolute_difference_in_changes_between_members_as_percent_of_their_mean_size": 1.3}}}, {"quantity": "the adiabatic electron affinity, in eV", "methods_and_checks": ["Single points in PySCF, in a triple-zeta basis with diffuse functions (quadruple zeta for CCSD(T)), on ωB97X-D3(BJ) structures, with a shared spin–orbit shift and, unless the value is vertical, zero-point energy. A member may never have been made. Each ion has the lowest form that any start reached. Other isomers weren't searched for, and may lie lower. The check that follows covers only the members that are marked as within it. On 36 measured adiabatic electron affinities of transition metals' compounds (mostly oxides and carbonyls, with only two halides), ωB97M-V is off by a mean of 0.20 eV (9.8%), which passes the limit of 12% that was set beforehand, as do its trends."], "members": [{"member": "TiF3", "note": "In the reference determinant of CCSD(T), TiF3⁻ is a mixture of spins (⟨S²⟩ is 0.57, against 0.00 for a pure singlet), which makes CCSD(T) less sure.", "ωB97M-V": 1.07, "PBE0-D3(BJ)": 0.89, "r²SCAN-D4": 0.86, "B2GP-PLYP-D3(BJ)": 0.92, "CCSD(T)": 0.98}, {"member": "TiF2(NH2)", "note": "The methods disagree on the spin of TiF2(NH2)⁻: the triplet is lower in PBE0-D3(BJ) and B2GP-PLYP-D3(BJ), by up to 0.12 eV. The relaxed TiF2(NH2)⁻ is taken as the singlet in every method. In ωB97M-V, TiF2(NH2)⁻ is a mixture of spins (⟨S²⟩ is 0.35, against 0.00 for a pure singlet), and no energy is corrected for that.", "ωB97M-V": 0.53, "PBE0-D3(BJ)": 0.41, "r²SCAN-D4": 0.41, "B2GP-PLYP-D3(BJ)": 0.39, "CCSD(T)": 0.48}, {"member": "Ti(NH2)3", "note": "In ωB97M-V the anion lies above the neutral and a free electron, so it's at best metastable. The methods disagree on the spin of Ti(NH2)3⁻: the triplet is lower in PBE0-D3(BJ) and B2GP-PLYP-D3(BJ), by up to 0.10 eV. The relaxed Ti(NH2)3⁻ is taken as the singlet in every method. Ti(NH2)3⁻ holds its electron so weakly that more diffuse functions might bind it markedly more. Its own record has more doubts.", "ωB97M-V": -0.14, "PBE0-D3(BJ)": -0.21, "r²SCAN-D4": -0.15, "B2GP-PLYP-D3(BJ)": -0.22, "CCSD(T)": -0.06}], "agreement": {"margin": 0.05, "all methods": {"on_each_member's_sign": {"agree": 3, "disagree": 0}, "on_each_pair's_order": {"agree": 3, "disagree": 0}}, "PBE0-D3(BJ) against ωB97M-V": {"on_each_member's_sign": {"agree": 3, "disagree": 0}, "on_each_pair's_order": {"agree": 3, "disagree": 0}, "mean_difference": -0.123, "mean_absolute_difference_as_percent_of_the_mean_size": 21.3, "mean_absolute_difference_in_changes_between_members_as_percent_of_their_mean_size": 9.1}, "r²SCAN-D4 against ωB97M-V": {"on_each_member's_sign": {"agree": 3, "disagree": 0}, "on_each_pair's_order": {"agree": 3, "disagree": 0}, "mean_difference": -0.113, "mean_absolute_difference_as_percent_of_the_mean_size": 19.5, "mean_absolute_difference_in_changes_between_members_as_percent_of_their_mean_size": 16.5}, "B2GP-PLYP-D3(BJ) against ωB97M-V": {"on_each_member's_sign": {"agree": 3, "disagree": 0}, "on_each_pair's_order": {"agree": 3, "disagree": 0}, "mean_difference": -0.123, "mean_absolute_difference_as_percent_of_the_mean_size": 21.3, "mean_absolute_difference_in_changes_between_members_as_percent_of_their_mean_size": 5.8}, "CCSD(T) against ωB97M-V": {"on_each_member's_sign": {"agree": 3, "disagree": 0}, "on_each_pair's_order": {"agree": 3, "disagree": 0}, "mean_difference": -0.02, "mean_absolute_difference_as_percent_of_the_mean_size": 12.6, "mean_absolute_difference_in_changes_between_members_as_percent_of_their_mean_size": 14.0}}}, {"quantity": "the peak of the total cross section for ionisation by electrons, in Å²", "methods_and_checks": ["The binary-encounter-Bethe (BEB) model, on PySCF's Hartree–Fock orbitals with its threshold moved to DFT's ionisation energy, or on G₀W₀'s levels from ωB97X-D3(BJ). Both have core potentials beyond Ne. On 1 measured peak cross section of a transition metal's compound, BEB on Hartree–Fock's levels is off by 0.30 Å² (2.0%), but that is too few to judge."], "members": [{"member": "TiF3", "BEB on Hartree–Fock's levels": 5.73, "BEB on G₀W₀'s levels": 6.9}, {"member": "TiF2(NH2)", "BEB on Hartree–Fock's levels": 7.41, "BEB on G₀W₀'s levels": 8.69}, {"member": "Ti(NH2)3", "BEB on Hartree–Fock's levels": 11.7, "BEB on G₀W₀'s levels": 13.3}], "agreement": {"BEB on G₀W₀'s levels against BEB on Hartree–Fock's levels": {"on_each_member's_sign": {"agree": 3, "disagree": 0}, "on_each_pair's_order": {"agree": 3, "disagree": 0}, "mean_difference": 1.35, "mean_absolute_difference_as_percent_of_the_mean_size": 16.3, "mean_absolute_difference_in_changes_between_members_as_percent_of_their_mean_size": 7.2}}}, {"quantity": "the mean static electronic polarisability, in Å³", "methods_and_checks": ["ωB97M-V without its VV10 term, in PySCF, with all electrons in x2c-TZVPPall and diffuse functions. The polarisability is the electronic part alone, from the dipole in small static fields. The check that follows covers only the members that are marked as within it. On 16 measured polarisabilities (of hydrides, halides, three metallocenes and OsO4), ωB97M-V is off by a mean of 0.31 Å³ (3.6%), which passes the limit of 6% that was set beforehand, as do its trends."], "members": [{"member": "TiF3", "ωB97M-V": 4.68}, {"member": "TiF2(NH2)", "ωB97M-V": 6.51}, {"member": "Ti(NH2)3", "ωB97M-V": 10.2}]}]}